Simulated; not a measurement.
{"material": "amorphous Ge₂₉Sb₁₂Se₃₇S₂₂", "family": "infrared chalcogenide glasses", "design": {"base": "Se", "second": "Ge", "second_percent": 29, "third": "S", "third_percent": 22, "fourth": "Sb", "fourth_percent": 12}, "nominal_atomic_percent": {"Ge": 29.0, "S": 22.0, "Sb": 12.0, "Se": 37.0}, "method": "A learned potential (a NEP) cooled 6 melts of about 100 atoms (starting temperature 1200 K) at 0.7 K/ps, under 0.3 GPa, and another, PET-MAD, annealed them. r²SCAN+rVV10 then relaxed each glass's atoms and volume at 0 K. The melts were cooled under a load, which was chosen to bring six trial glasses near their measured densities. So fast a quench leaves more disorder than a real glass has, and the composition may really crystallise or unmix. VASP then calculated the cells in r²SCAN+rVV10 at one k-point, without spin. A learned potential proposes how the ions follow a strain or a field, and directions in which it slides are pinned. That can leave one cell's modulus a fifth too high. The moduli are Voigt's averages, an upper bound. Neighbours are counted within 0.4 Å of the sum of their covalent radii but not across four-membered rings, and their means are over the atoms. The mean bond length averages each kind of bond's median. The formation energy is from the elements' crystals and molecules, with no correction. The electrons' responses are plain r²SCAN's. The spectrum is of independent electrons on a finer mesh, with the empty bands raised by HSE06's shift. Tauc's line is fitted where α is 100,000 to 400,000 per cm. The index is at 1550 nm, from that spectrum alone. The index leaves out the defects' absorption, below the Tauc gap or under 0.25 eV in r²SCAN. A nearly gapless cell's index can be a fifth from the others'.", "check_against_measurements": {"summary": "Against measurements on chalcogenide films and glasses, this method's mean error, and its root-mean-square error in a change, were: density 3% low and 4% (32 cases, and 1 with no value); Young's modulus 14% low and 20% (32 cases); index 7% high and 11% (18 cases); dielectric constant κ 4% high and 24% (8 cases, and 2 with no value); Tauc gap 22% low and 29% (27 cases). Over amorphous materials of all sorts, they were 1% high and 2% for 50 bond lengths, and 1% high and 13% for 53 coordination numbers. Between like materials the Tauc gap did no better than predicting no change. There were too few cases to judge dielectric constant κ. No formation energy or thermal conductivity was compared.", "properties": {"density": {"bar": "met", "least_change_taken_as_resolved": "10%"}, "Young's modulus": {"bar": "missed, with an error in a change of 20%, against a bar of 13% and 44% for predicting no change", "least_change_taken_as_resolved": "22%"}, "refractive index": {"bar": "missed, with an error in a change of 11%, against a bar of 3.5% and 22% for predicting no change", "least_change_taken_as_resolved": "13%"}, "mean bond length": {"bar": "missed, with an error in a change of 2.7% among films, against a bar of 2% and 22% for predicting no change", "least_change_taken_as_resolved": "4%"}, "mean coordination number": {"bar": "missed, with an error in a change of 13% (15% among films), against a bar of 10% and 69% for predicting no change", "least_change_taken_as_resolved": "17%"}}, "failed": {"Tauc gap, between like materials": "an error in a change of 29%, against a bar of 9% and 24% for predicting no change"}}, "remarks": ["Tauc's line is fitted to the cells' mean r²SCAN spectrum of independent electrons, raised by that much, where α is 100,000 to 400,000 cm⁻¹."], "density_g_per_cm3": {"mean": 4.264, "standard_error": 0.029, "cells": 6}, "youngs_modulus_gpa": {"mean": 22.293, "standard_error": 0.694, "cells": 6}, "refractive_index": {"mean": 2.863, "standard_error": 0.033, "cells": 4}, "static_dielectric_constant": {"mean": 15.837, "standard_error": 1.322, "cells": 4}, "tauc_gap_ev": {"mean": 1.376, "standard_error": 0.051, "cells": 4}, "mean_coordination": {"mean": 2.73, "standard_error": 0.018, "cells": 6}, "mean_bond_length_angstrom": {"mean": 2.422, "standard_error": 0.003, "cells": 6}, "formation_energy_ev_per_atom": {"mean": -0.197, "standard_error": 0.002, "cells": 6}, "neighbours": {"Ge": {"Ge": {"number": 0.218, "median_distance_angstrom": 2.503}, "S": {"number": 1.27, "median_distance_angstrom": 2.254}, "Sb": {"number": 0.098, "median_distance_angstrom": 2.727}, "Se": {"number": 2.057, "median_distance_angstrom": 2.397}}, "S": {"Ge": {"number": 1.674, "median_distance_angstrom": 2.254}, "Sb": {"number": 0.515, "median_distance_angstrom": 2.514}}, "Sb": {"Ge": {"number": 0.236, "median_distance_angstrom": 2.727}, "S": {"number": 0.944, "median_distance_angstrom": 2.514}, "Sb": {"number": 0.25, "median_distance_angstrom": 2.912}, "Se": {"number": 1.764, "median_distance_angstrom": 2.647}}, "Se": {"Ge": {"number": 1.613, "median_distance_angstrom": 2.397}, "Sb": {"number": 0.572, "median_distance_angstrom": 2.647}}}, "spectrum": {"note": "Near and below the gap it includes the defect states that so fast a quench leaves.", "photon_energy_ev": [0.4, 0.9, 1.4, 1.9, 2.4, 2.9, 3.4, 3.9, 4.4], "epsilon_2": [0.0, 0.0, 0.667, 2.28, 3.914, 6.159, 7.771, 8.426, 8.937]}, "notes_on_the_results": {"remarks": ["HSE06's highest filled and lowest empty levels at Γ, which may be a defect's, lie 1.25, 1.26, 1.43, 1.22 eV apart in the cells. It puts the six levels on each side of the gap 0.44 eV further apart, on average, than r²SCAN does.", "The cells' own indices are 2.837, 2.829, 2.959, 2.823, and those cells' mean density is 4.262 g/cm³."]}, "run_times": ["melt and quench on a learned NEP in LAMMPS, and an anneal on PET-MAD-S 1.6, 6 runs (100 atoms): 859 to 1,328 s each on 4 vCPUs (AMD EPYC).", "r²SCAN+rVV10 relaxation in VASP, 6 runs (100 atoms): 826 to 1,660 s each on 16 vCPUs (AMD EPYC, Intel Xeon).", "r²SCAN response to a field in VASP, 4 runs (100 atoms): 1,009 to 3,182 s each on 16 vCPUs (AMD EPYC, Intel Xeon).", "r²SCAN+rVV10 force constants in VASP, 4 runs (100 atoms): 381 to 852 s each on 16 vCPUs (AMD EPYC, Intel Xeon).", "r²SCAN+rVV10 elastic constants in VASP, 6 runs (100 atoms): 584 to 1,120 s each on 16 vCPUs (AMD EPYC, Intel Xeon).", "HSE06 levels in VASP, 4 runs (100 atoms): 148 to 245 s each on 16 vCPUs (AMD EPYC, Intel Xeon).", "r²SCAN optical spectrum in VASP, 4 runs (100 atoms): 430 to 660 s each on 16 vCPUs (AMD EPYC, Intel Xeon)."]}